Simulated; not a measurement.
{"formula": "CuGa4AlTe8", "space_group": "P-42m", "property": "dielectric response", "method": {"name": "r²SCAN perturbation theory for the field, and r²SCAN+rVV10 finite displacements for the vibrations, at 0 K", "program": "dft", "known_error": "In our tests against measurements, in r²SCAN, electronic permittivities over 5, in transition metals' compounds, were typically 16% too high (12 crystals), and static ones under 20 in those compounds were 13% off (10, mostly measured at room temperature)."}, "notes": ["In our tests on crystals that have gaps under 1.5 eV and no Pb or Bi, the electronic permittivity was up to 40% off.", "Our six compounds of Cu had electronic permittivities 15 to 38% too high.", "The indices and the reflectance, at normal incidence, hold well below the gap and above the vibrations, and the polarisability is by Clausius and Mossotti's relation. A single permittivity is a mean over directions, and the single index and the reflectance follow from the mean electronic permittivity. The principal indices are listed lowest first, and the birefringence is their spread.", "Tensors have x along a and y in the plane of a and b, and a Born tensor is that of the atom at its site's listed position, with a row for each direction of the field. An element's sites are numbered in the structure's order.", "The listed frequencies are harmonic, at Γ and transverse, with each degenerate set given once. Stability away from Γ wasn't calculated.", "The static permittivity is for a cell that keeps its shape, so it leaves out any part from a piezoelectric strain.", "The remaining notes are on the crystal's structure and ground state.", "The ground state's two gaps alone don't show whether spin–orbit coupling has inverted the bands.", "r²SCAN+rVV10 puts Cu's and Ag's filled d levels too high, so such a compound's gap is typically 0.6 to 1.1 eV too narrow, and can close.", "With spin–orbit coupling a gap in r²SCAN+rVV10 is usually too narrow, unless the bands are inverted, so it needn't be nearer the real one than the gap without."], "caution": "Some of these results are doubtful; see the notes after them.", "values": {"static_permittivity": 12.7, "electronic_permittivity": 10.2, "ionic_permittivity": 2.49, "refractive_index": 3.2, "principal_refractive_indices": [3.182, 3.182, 3.237], "birefringence": 0.054, "reflectance_below_the_gap": 0.274, "electronic_polarisability_Å3_per_formula_unit": 75.2, "static_permittivity_tensor": [[12.9, 0, 0], [0, 12.9, 0], [0, 0, 12.5]], "electronic_permittivity_tensor": [[10.1, 0, 0], [0, 10.1, 0], [0, 0, 10.5]], "born_charges_e": [{"site": "Cu", "mean": 0.56, "tensor": [[0.63, 0, 0], [0, 0.63, 0], [0, 0, 0.43]]}, {"site": "Ga", "mean": 2.6, "tensor": [[2.74, -0.39, 0], [0.38, 2.68, 0], [0, 0, 2.38]]}, {"site": "Al", "mean": 2.46, "tensor": [[2.11, 0, 0], [0, 2.11, 0], [0, 0, 3.16]]}, {"site": "Te1", "mean": -1.99, "tensor": [[-1.93, 0.63, -0.34], [0.63, -1.93, -0.34], [-0.48, -0.48, -2.13]]}, {"site": "Te2", "mean": -1.36, "tensor": [[-1.47, 0.91, 0.18], [0.91, -1.47, 0.18], [-0.08, -0.08, -1.14]]}], "infrared_active_frequencies_cm-1": [47, 49, 62, 71, 72, 84, 99, 115, 157, 163, 167, 179, 205, 211, 227, 290, 319], "permittivity_that_each_adds": [0.02, 0.03, 0.12, 0.01, 0.03, 0.03, 0.05, 0.02, 0.0, 0.73, 0.06, 0.01, 0.62, 0.02, 0.44, 0.14, 0.16], "other_optical_frequencies_cm-1": [56, 69, 76, 109, 130, 133, 142, 146, 195, 202, 239], "highest_polar_longitudinal_frequency_cm-1": 323}, "structure": {"cell": {"a": 5.908, "c": 11.949}, "sites": [["Cu", "1a", 0, 0, 0], ["Ga", "4m", 0, 0.5, 0.2434], ["Al", "1b", 0.5, 0.5, 0.5], ["Te", "4n", 0.2321, 0.2321, 0.3837], ["Te", "4n", 0.261, 0.261, 0.887]], "relaxed_in": "r²SCAN+rVV10", "starting_structure": "a calculated one, made by putting other elements into a structure from the Materials Project or the Crystallography Open Database and relaxing it with the learned potential PET-OMat"}, "ground_state": {"method": "r²SCAN+rVV10", "program": "dft", "energy_above_hull_meV_per_atom": 8, "magnetic_order": "none"}, "notes_on_the_results": {"notes": ["The least direct gap is only 0.51 eV in r²SCAN+rVV10, whose gaps are usually too narrow, so the electronic permittivity and the figures that grow with it may be too large. In our tests r²SCAN's ε∞ was 7% above measurement in GaAs, but 29% in Cu₂O, whose band edge has d states.", "Of the 2.49 that the ions add to the mean permittivity, 0.73 comes from the vibration at 163 cm⁻¹ (kinetic energy 50% Ga, 36% Te and 14% Cu), 0.62 from that at 205 cm⁻¹ (65% Ga and 35% Te) and 0.44 from that at 227 cm⁻¹ (76% Ga and 23% Te). The lowest vibration that adds 0.1 or more is at 62 cm⁻¹ (78% Te and 16% Ga), and adds 0.12. The polar vibrations' mean frequency, weighted by what each adds and taken over inverse squares, is 150 cm⁻¹. That leaves out those under 62 cm⁻¹, which together add only 0.05.", "The lowest optical vibration's kinetic energy is 75% Te and 19% Cu, and the highest one's 87% Al and 10% Te.", "Spin–orbit coupling may invert the bands, and these values, which leave it out, could then be far off."]}, "run_times": {"this_property": ["r²SCAN+rVV10 finite-difference Γ-point phonons with their ground state (14 atoms, 100 k-points): 2.5 min on 16 vCPUs (AMD EPYC).", "r²SCAN DFPT permittivity and Born charges with their ground state (14 atoms, 100 k-points, further k-points of its own for the field's response): 85 s on 16 vCPUs (AMD EPYC).", "Together these used 63 vCPU-minutes."]}}